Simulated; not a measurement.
{"formula": "CsTl2OsCl8", "space_group": "P2/m", "property": "refractive index and optical absorption", "method": {"name": "r²SCAN+rVV10 by independent particles, moved to HSE06's gap, without excitons, local fields, phonons or spin–orbit coupling", "program": "dft", "known_error": "We have no test on magnets, and in our tests on 54 other crystals with direct gaps over 1.2 eV, it missed the refractive index measured below the gap by 3% on average."}, "notes": ["In a magnet one shift for all transitions is crude, and those within an ion's own shell, which colour many such crystals, are missing. With Tl, spin–orbit coupling could lower the edge by anything from almost nothing to about 1.2 eV, and no value from this spectrum is corrected for that. If p, d or f levels of Tl and Os form a band edge, spin–orbit coupling mixes them, which can brighten a weak or forbidden transition, though not one that parity forbids, and can shrink the spread between polarisations.", "Spin–orbit coupling, which is left out, may change the gap and this spectrum.", "The onsets share the error of HSE06's gap. In our one test on a magnet of a 4d or 5d metal HSE06's gap was about 2 eV wider than the measured one, and in 44 magnetic insulators of 3d metals it missed by 0.7 eV on average.", "The remaining notes are on the crystal's structure and ground state.", "The ground state's two gaps alone don't show whether spin–orbit coupling has inverted the bands.", "Without a U, the gap in r²SCAN+rVV10 of a compound with moments on an open d shell can be several times too narrow.", "With spin–orbit coupling a gap in r²SCAN+rVV10 is usually too narrow, unless the bands are inverted, so it needn't be nearer the real one than the gap without.", "The magnetic orders were compared without spin–orbit coupling, which is strong on Os, and can change which is lowest.", "r²SCAN+rVV10 can choose the wrong magnetic order, or give one to a crystal that really has none."], "caution": "Some of these results are doubtful; see the notes after them.", "values": {"refractive_index_at_long_wavelengths": 2.8, "electronic_permittivity": 7.84, "refractive_index_at_589_nm": 1.82, "refractive_index_at_589_nm_by_polarisation": {"at 50° from c": 1.25, "along b": 1.89, "at 29° from a": 2.2}, "birefringence_at_long_wavelengths": 0.921, "birefringence_at_589_nm": 0.948, "abbe_number": null, "onset_of_direct_absorption_at_1_per_μm_eV": 0.88, "onset_above_band_gap_eV": 0.02, "onset_of_direct_absorption_at_10_per_μm_eV": 0.95, "direct_absorption_at_589_nm_per_μm": 6.2, "efficiency_of_an_ideal_solar_cell_0.5_μm_thick_by_direct_absorption_percent": 27.3}, "structure": {"cell": {"a": 5.835, "b": 9.539, "c": 6.924, "beta": 111.78}, "sites": [["Cs", "1a", 0, 0, 0], ["Tl", "2l", 0.5, 0.2362, 0.5], ["Os", "1b", 0, 0.5, 0], ["Cl", "2m", 0.3573, 0, 0.695], ["Cl", "2n", 0.4142, 0.5, 0.1992], ["Cl", "4o", 0.0581, 0.3277, 0.7856]], "relaxed_in": "r²SCAN+rVV10", "starting_structure": "a calculated one from the Alexandria database"}, "ground_state": {"method": "r²SCAN+rVV10", "program": "dft", "energy_above_hull_meV_per_atom": 97, "magnetic_order": "antiferromagnetic"}, "notes_on_the_results": {"notes": ["Every transition is moved up by 0.41 eV, which makes the least direct gap 0.87 eV, as in HSE06. That is also its band gap, to within 0.02 eV.", "The transition across r²SCAN+rVV10's least direct gap is forbidden or nearly so: its Kane energy 2|p|²/m is under 0.01 eV. No transition at that point up to 3.0 eV higher has a mean Kane energy of 1 eV. But absorption is strong just above that gap, so the transition across the least direct gap doesn't describe the edge.", "Some polarisation reaches 1 per μm at 0.87 eV, and at 0.97 eV all of them do, a spread of 0.09 eV. The first polarisation lies along b and the last at 29° from c, 90° apart.", "Up to 8 eV, the mean ε₂, smoothed by 0.1 eV, has peaks of 15 at 1.1 eV, 2.5 at 3.2 eV and 6.0 at 7.0 eV.", "Light of 589 nm lies above the direct gap, so the index there is the real part of a complex one, which we haven't tested and which can change fast with the wavelength. The mean index rises by 0.5826 from 656 to 486 nm, for an Abbe number of 1.4, which doesn't count, since the crystal absorbs at or near those wavelengths.", "Sunlight (AM1.5G) offers 52.2 mA/cm² above the band gap of 0.86 eV, of which a film 500 nm thick on a mirror, with no reflection at its front, absorbs 51.8. With only the radiative loss of a perfect absorber with that gap, a film's efficiency would be 27.3%."]}, "run_times": {"this_property": ["HSE06 single point with band energies, 2 runs (24 atoms, 12 k-points, bands at 5 k-points, spin-polarised): 85 to 94 s each on 32 vCPUs (Intel Xeon).", "PBEsol+U single point, 5 runs (24 atoms, 4 k-points, spin-polarised): 11 to 22 s each on 4 vCPUs (Intel Xeon), summing to 90 s.", "PBEsol+U search for the lowest filling of the orbitals (24 atoms, 4 k-points, spin-polarised, light settings): 51 s on 4 vCPUs (Intel Xeon).", "r²SCAN+rVV10 single point with independent-particle optics (24 atoms, 60 k-points, 242 bands, k·p interpolation between the k-points, spin-polarised): 3.8 min on 16 vCPUs (Intel Xeon).", "r²SCAN+rVV10 single point with independent-particle optics (24 atoms, 60 k-points, 1 k-point for the optics, 41 empty bands, spin-polarised): 83 s on 16 vCPUs (Intel Xeon).", "Together these used 3.1 vCPU-hours."]}}